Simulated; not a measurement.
{"formula": "Tl4TeBrF", "space_group": "P2_1/m", "property": "relaxed structure and formation energy", "method": {"name": "r²SCAN+rVV10", "program": "our DFT code"}, "notes": ["A learned potential took the relaxation's first steps, and DFT finished it. No distortion of lower symmetry was looked for, except any that an order of spins or orbitals brings, so the crystal may be unstable against one.", "The values with spin–orbit coupling rest on a further run, with no atom moved. All the others leave it out. In our tests on six compounds, our DFT code and VASP differed by 0.01 eV per atom on average in the coupling's effect on the formation energy.", "The hull is built from a list of measured and predicted phases of these elements, in the same method. Most of those were relaxed by a learned potential and then loosely by DFT, which in a few left the potential's cell as it was.", "Without spin–orbit coupling, which lowers free atoms of Tl, Pb, Bi and Po, the cohesive energy is too high.", "A label such as Tl1 counts that element's sites, in the structure's order.", "Our list of phases has no other structure of this formula, so none was compared.", "Without spin–orbit coupling, a narrow gap in r²SCAN+rVV10 of a compound of Sb, Te, Hg or Tl can be too wide as well as too narrow.", "With spin–orbit coupling a gap in r²SCAN+rVV10 is usually too narrow, so it needn't be nearer the real one than the gap without."], "structure": {"cell": {"a": 6.901, "b": 7.051, "c": 9.508, "beta": 111.35}, "sites": [["Tl", "2e", 0.1269, 0.25, 0.4271], ["Tl", "2e", 0.1161, 0.25, 0.8798], ["Tl", "4f", 0.4265, 0.0139, 0.2374], ["Te", "2e", 0.7489, 0.25, 0.5448], ["Br", "2e", 0.762, 0.25, 0.0832], ["F", "2e", 0.3245, 0.25, 0.7178]], "relaxed_in": "r²SCAN+rVV10", "before_relaxation": {"source": "a calculated one from the Alexandria database", "space_group": "P2_1/m", "cell": {"a": 7.435, "b": 7.248, "c": 9.438, "beta": 109.61}, "sites": [["Tl", "2e", 0.1041, 0.25, 0.4217], ["Tl", "2e", 0.1052, 0.25, 0.8809], ["Tl", "4f", 0.4527, 0.0117, 0.247], ["Te", "2e", 0.7546, 0.25, 0.5579], ["Br", "2e", 0.7772, 0.25, 0.0702], ["F", "2e", 0.3145, 0.25, 0.7116]]}}, "values": {"formation_energy_eV_per_atom": -0.92, "energy_above_hull_meV_per_atom": 44, "cohesive_energy_eV_per_atom": 2.96, "band_gap_eV": 1.1, "gap_is_direct": false, "least_direct_gap_eV": 1.52, "density_g_per_cm3": 8.05, "volume_Å3_per_atom": 30.78, "magnetic_order": "none", "formation_energy_with_spin_orbit_eV_per_atom": -0.843, "band_gap_with_spin_orbit_eV": 0.94, "least_direct_gap_with_spin_orbit_eV": 1.36, "dimensions_of_bonding": 3, "is_polar": false, "nearest_neighbours_Å": {"Tl–F": 2.46, "Tl–Te": 3.19, "Tl–Br": 3.32}, "neighbours": {"Tl1": "1 F at 2.60 Å, 3 Te (1 at 3.19 and 2 at 3.62 Å), 1 Br at 3.32 Å and 2 Tl at 3.61 Å [1 more Te at 4.02 Å]", "Tl2": "1 F at 2.46 Å, 1 Te at 3.27 Å and 3 Br (2 at 3.61 and 1 at 3.63 Å) [1 more Br at 4.16 Å]", "Tl3": "1 F at 2.46 Å, 2 Te at 3.32 and 3.39 Å, 1 Tl at 3.33 Å and 2 Br at 3.40 and 3.57 Å", "Te": "8 Tl at 3.19 to 3.62 Å", "Br": "8 Tl at 3.32 to 3.63 Å", "F": "4 Tl (3 at 2.46 and 1 at 2.60 Å)"}, "lowest_mixture_of_other_formulas": [{"formula": "Tl5Te2Br", "space_group": "I4/mcm", "share_of_atoms": 0.571, "formation_energy_eV_per_atom": -0.503, "structure_is_from": "the Materials Project"}, {"formula": "TlF", "space_group": "Pbcm", "share_of_atoms": 0.286, "formation_energy_eV_per_atom": -1.889, "structure_is_from": "the Materials Project"}, {"formula": "TlBr", "space_group": "Pm-3m", "share_of_atoms": 0.143, "formation_energy_eV_per_atom": -0.954, "structure_is_from": "the Materials Project"}], "energy_above_that_mixture_meV_per_atom": 44}, "notes_on_the_results": {"notes": ["Through its 3 Te, 1 Br and 1 F, Tl1 shares edges with 9 Tl, and corners with 13 Tl (Tl–Te/Br–Tl 62 to 154°). Through its 1 Te, 3 Br and 1 F, Tl2 shares edges with 9 Tl, and corners with 13 Tl (Tl–Br/Te–Tl 63 to 155°). Through its 2 Te, 2 Br and 1 F, Tl3 shares a face with 1 Tl, edges with 7 Tl, and corners with 14 Tl (Tl–Te/Br–Tl 62 to 152°).", "The formation energy is relative to hcp Tl, trigonal Te, solid Br₂ and F₂ molecules.", "No moments survive from a start with parallel spins.", "The band gap is indirect, from a point near k = (0.49, 0.33, 0.01) to a point near k = (0.24, 0, 0.23). The least direct gap lies at a point near k = (0.5, 0.36, 0). Here k is in the reciprocal axes of the conventional cell."], "on_the_method": {"known_error": "On compounds with a large volume per atom in our tests, it missed measured formation enthalpies by 0.06 eV per atom and volumes by 1.7% on average. Its competing phases and elements may have used any of our builds. Put on one zero, their energies agreed within 0.13 meV per atom in nine of ten, but about one magnetic run in fifty ended in another state."}}, "run_times": {"relaxation_and_ground_state": ["The learned potential PET-MAD, first guess at the structure, which DFT may not use (14 atoms): 10 s on 4 vCPUs (AMD EPYC).", "Our DFT code, r²SCAN+rVV10 single point, 2 runs (14 atoms): 15 s (18 k-points) and 30 s (24 k-points, spin-polarised) on 4 vCPUs (Intel Xeon).", "Our DFT code, r²SCAN+rVV10 relaxation, 3 runs (14 atoms): from 6 s (24 k-points, 2 steps) to 26 s (96 k-points, 4 steps) on 16 vCPUs (Intel Xeon), summing to 54 s.", "Our DFT code, r²SCAN+rVV10 single point with band energies, 3 runs (14 atoms, 24 k-points): from 12 s (bands at 38 k-points) to 20 s (bands at 77 k-points) on 16 vCPUs (Intel Xeon), summing to 47 s.", "Our DFT code, r²SCAN+rVV10 single point with band energies (14 atoms, 24 k-points, bands at 15 k-points): 26 s on 4 vCPUs (Intel Xeon).", "Our DFT code, r²SCAN+rVV10+SOC single point with band energies, 2 runs (14 atoms, 18 k-points): 21 s (bands at 14 k-points) and 29 s (with a search for the band edges over many further k-points) on 16 vCPUs (Intel Xeon).", "Together these used 46 vCPU-minutes."]}}